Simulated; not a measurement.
{"material": "amorphous Y₀.₆Al₀.₄O₁.₅ on Si", "family": "amorphous insulators on silicon, germanium and other cubic channels", "design": {"channel": "Si", "host": "Y", "guest": "Al", "share": 0.4, "nitrogen": 0}, "what": "one periodic stack of amorphous Y₀.₆Al₀.₄O₁.₅ and Si(001), with two interfaces", "formula": "Al19Y29O88Si88", "method": "A stack is periodic, with two abrupt interfaces on Si(001), and has no native oxide, interlayer, hydrogen or fixed charge. The insulator has just enough extra anions to take the electrons of the faces' cut bonds. The insulator was melted and quenched between the faces by the learned potential PET-MAD, with every mass set to 25 u, under restraints that keep the channel whole, its back bonds free of anions, the anions apart and the film unpolarised. Then r²SCAN relaxed it for up to about eight steps at one k-point, with the channel's inner planes held, and lined up the two sides by the potentials at their atoms. The insulator's edges are medians over 6 cells of the glass alone, which PET-MAD quenched and r²SCAN relaxed. They are from PBE0 with 1/ε∞ of exact exchange, in one snapshot of PET-MAD's zero-point and 300 K vibrations. The channel's edges are HSE06's at r²SCAN's lattice, with the valence edge raised as spin–orbit coupling raises r²SCAN's. The code is our DFT code, but for the channel's lattice and spin–orbit shift and the glass's ε∞, which are VASP's.", "check_against_measurements": {"summary": "This method failed its check, against internal photoemission from one group on 12 channels and photoemission from seven groups on silicon. Between channels, a change in the insulator's conduction edge over the channel's valence edge was 0.68 eV off (root mean square), where 0.5 was allowed and predicting no change gives 0.70. A change of insulator was 0.69 eV off for electrons, against 0.64, and 0.87 for holes, against 0.92. Without silica, both were about twice as far off as predicting no change. Against internal photoemission, the conduction edges of insulators other than silica lay 0.5 eV too low on silicon, on average, and 0.5 eV too high on germanium. Barriers for holes were 0.7 eV too high on average, and Al₂O₃'s and HfO₂'s on silicon 0.9 to 2.3 eV too high. Nine of the alloy channels weren't compared, SiGe among them. The channel's gap, which the barrier for electrons subtracts, is unchecked, as are the density, the permittivity and the bonds.", "properties": {}}, "caveats": ["The potential feels no long-range field, and it sets where the ions near the interface end up, and so the interface's dipole. Melting eight pairs again in r²SCAN moved their mean barriers by up to 0.7 eV, and the standard errors leave that out.", "A stack has a gap if r²SCAN gives it over 0.3 eV at its one k-point. The others are averaged in, and the mean is unsound if they are the majority.", "By our own rule, a cell is partly crystallised if its cations' strongest Bragg peak is over half a perfect crystal's. Glassy ones have 0.15 to 0.4 of it, and some lie between.", "The hybrid's gaps of these glasses can miss those of real films by about 2 eV either way. Silica's is 9.9 eV against a measured 8.9 (Afanas'ev and Stesmans, 2000)."], "against_photoemission": "This very pair wasn't compared. In the check's Y₂O₃ on Si, the insulator's conduction edge over the channel's valence edge is 0.13 eV below the median of 2 series of measurements (whose values span 0.4 eV), and the barrier for holes is 0.14 eV below the median of 2 series of measurements (whose values span 0.8 eV). This design may miss by another amount.", "this_stack": {"electron_barrier_ev": 1.667, "hole_barrier_ev": 3.42, "r2scan_gap_at_one_k_point_ev": 1.057}, "mean_of_all_stacks": {"electron_barrier_ev": 1.752, "hole_barrier_ev": 3.337, "percent_with_a_gap": 100.0}, "partly_crystallised": false, "strongest_bragg_peak_of_the_cations": 0.293, "mean_atom_of_the_channel_faces": {"bonds_to_insulator_anions": 2.0, "bonds_to_insulator_cations": 0.0, "bonds_along_the_face": 0.0, "share_with_under_four_bonds": 0.0}, "largest_force_left_ev_angstrom": 0.666, "quench_ps": 13.8, "structure_from_learned_potential": {"lattice_angstrom": [[10.88, 0.0, 0.0], [0.0, 10.88, 0.0], [0.0, 0.0, 31.883]], "sites_fractional": [["Si", 0.0346, 0.014, 0.4267], ["Si", 0.2306, 0.2352, 0.4325], ["Si", 0.9469, 0.4542, 0.4295], ["Si", 0.2507, 0.7504, 0.4381], ["Si", 0.5562, 0.0345, 0.4305], ["Si", 0.7515, 0.245, 0.4185], ["Si", 0.5266, 0.5298, 0.4297], ["Si", 0.7362, 0.7365, 0.4299], ["Si", 0.1187, 0.3737, 0.3885], ["Si", 0.3856, 0.1291, 0.3915], ["Si", 0.1316, 0.8634, 0.386], ["Si", 0.3767, 0.6327, 0.3893], ["Si", 0.6204, 0.3801, 0.3837], ["Si", 0.886, 0.1173, 0.3827], ["Si", 0.6354, 0.8809, 0.3852], ["Si", 0.8679, 0.6169, 0.3864], ["Si", 0.0038, 0.2512, 0.3413], ["Si", 0.257, 0.9993, 0.3449], ["Si", 0.9978, 0.7458, 0.3434], ["Si", 0.2495, 0.5029, 0.3453], ["Si", 0.4959, 0.2512, 0.3426], ["Si", 0.7555, 0.9995, 0.3404], ["Si", 0.5004, 0.7549, 0.3435], ["Si", 0.7477, 0.4999, 0.3405], ["Si", 0.125, 0.125, 0.2986], ["Si", 0.375, 0.375, 0.2986], ["Si", 0.125, 0.625, 0.2986], ["Si", 0.375, 0.875, 0.2986], ["Si", 0.625, 0.125, 0.2986], ["Si", 0.875, 0.375, 0.2986], ["Si", 0.625, 0.625, 0.2986], ["Si", 0.875, 0.875, 0.2986], ["Si", 0.0, 0.0, 0.2559], ["Si", 0.25, 0.25, 0.2559], ["Si", 0.0, 0.5, 0.2559], ["Si", 0.25, 0.75, 0.2559], ["Si", 0.5, 0.0, 0.2559], ["Si", 0.75, 0.25, 0.2559], ["Si", 0.5, 0.5, 0.2559], ["Si", 0.75, 0.75, 0.2559], ["Si", 0.125, 0.375, 0.2133], ["Si", 0.375, 0.125, 0.2133], ["Si", 0.125, 0.875, 0.2133], ["Si", 0.375, 0.625, 0.2133], ["Si", 0.625, 0.375, 0.2133], ["Si", 0.875, 0.125, 0.2133], ["Si", 0.625, 0.875, 0.2133], ["Si", 0.875, 0.625, 0.2133], ["Si", 0.0, 0.25, 0.1706], ["Si", 0.25, 0.0, 0.1706], ["Si", 0.0, 0.75, 0.1706], ["Si", 0.25, 0.5, 0.1706], ["Si", 0.5, 0.25, 0.1706], ["Si", 0.75, 0.0, 0.1706], ["Si", 0.5, 0.75, 0.1706], ["Si", 0.75, 0.5, 0.1706], ["Si", 0.125, 0.125, 0.128], ["Si", 0.375, 0.375, 0.128], ["Si", 0.125, 0.625, 0.128], ["Si", 0.375, 0.875, 0.128], ["Si", 0.625, 0.125, 0.128], ["Si", 0.875, 0.375, 0.128], ["Si", 0.625, 0.625, 0.128], ["Si", 0.875, 0.875, 0.128], ["Si", 0.9994, 0.9989, 0.0861], ["Si", 0.2444, 0.2574, 0.0845], ["Si", 0.9991, 0.4993, 0.0844], ["Si", 0.2523, 0.7516, 0.0858], ["Si", 0.4956, 0.0017, 0.0852], ["Si", 0.7469, 0.255, 0.0846], ["Si", 0.5018, 0.4972, 0.0853], ["Si", 0.7488, 0.7559, 0.0858], ["Si", 0.121, 0.3789, 0.0379], ["Si", 0.3706, 0.1319, 0.0436], ["Si", 0.1318, 0.8818, 0.0435], ["Si", 0.3779, 0.6241, 0.0445], ["Si", 0.6287, 0.384, 0.0391], ["Si", 0.8693, 0.1209, 0.0449], ["Si", 0.6219, 0.8777, 0.0426], ["Si", 0.8773, 0.6338, 0.0444], ["Si", 0.0099, 0.221, 0.0021], ["Si", 0.2327, 0.0263, 0.9995], ["Si", 0.0177, 0.7461, 0.0033], ["Si", 0.2301, 0.5354, 0.9994], ["Si", 0.5052, 0.2431, 0.0009], ["Si", 0.7175, 0.0276, 0.0006], ["Si", 0.5202, 0.7302, 0.0021], ["Si", 0.7403, 0.5367, 0.9987], ["O", 0.722, 0.6217, 0.8764], ["Al", 0.8612, 0.7793, 0.6681], ["O", 0.6672, 0.1604, 0.6726], ["Al", 0.541, 0.3293, 0.7792], ["O", 0.1129, 0.1154, 0.9888], ["O", 0.1995, 0.8472, 0.5863], ["O", 0.582, 0.522, 0.6061], ["Al", 0.3517, 0.7949, 0.5971], ["Y", 0.2902, 0.4416, 0.6126], ["Al", 0.3617, 0.2758, 0.7079], ["O", 0.4173, 0.3748, 0.7485], ["Y", 0.8249, 0.3356, 0.9152], ["O", 0.9535, 0.1891, 0.7947], ["Y", 0.4259, 0.9011, 0.7095], ["O", 0.0173, 0.0592, 0.6081], ["Y", 0.5696, 0.4945, 0.8622], ["Al", 0.0452, 0.9008, 0.5973], ["Y", 0.055, 0.2197, 0.8526], ["Y", 0.8803, 0.1646, 0.6511], ["O", 0.671, 0.238, 0.7583], ["O", 0.9713, 0.8503, 0.5485], ["Y", 0.4408, 0.9719, 0.8251], ["O", 0.457, 0.2631, 0.954], ["O", 0.5214, 0.7828, 0.8277], ["Al", 0.3567, 0.2267, 0.8389], ["Al", 0.6198, 0.6112, 0.7482], ["Y", 0.5897, 0.3098, 0.6277], ["O", 0.1117, 0.4934, 0.6377], ["O", 0.1056, 0.0255, 0.886], ["O", 0.2861, 0.5208, 0.9527], ["Y", 0.5667, 0.0233, 0.5991], ["O", 0.532, 0.9588, 0.4725], ["O", 0.6148, 0.9738, 0.7377], ["O", 0.4088, 0.0029, 0.5499], ["Al", 0.3791, 0.714, 0.8364], ["O", 0.645, 0.3066, 0.8864], ["O", 0.3883, 0.3824, 0.8477], ["O", 0.9969, 0.8134, 0.6402], ["O", 0.2763, 0.9945, 0.9513], ["O", 0.7944, 0.9434, 0.7981], ["O", 0.4712, 0.4848, 0.4738], ["Y", 0.5113, 0.5774, 0.5317], ["Y", 0.5522, 0.6715, 0.6543], ["Al", 0.8208, 0.5157, 0.6731], ["O", 0.5975, 0.4861, 0.7906], ["O", 0.2082, 0.277, 0.7275], ["Y", 0.1702, 0.9027, 0.5143], ["Al", 0.9989, 0.4538, 0.6005], ["O", 0.3023, 0.8661, 0.4651], ["Y", 0.1425, 0.6811, 0.6651], ["O", 0.1438, 0.6243, 0.7345], ["O", 0.8976, 0.8434, 0.8801], ["O", 0.8158, 0.5044, 0.9557], ["O", 0.6289, 0.6332, 0.9872], ["O", 0.626, 0.0051, 0.8611], ["Al", 0.5042, 0.9025, 0.5221], ["O", 0.8684, 0.1528, 0.8793], ["O", 0.396, 0.6098, 0.8791], ["O", 0.4947, 0.1938, 0.8096], ["O", 0.8454, 0.3441, 0.4425], ["O", 0.9634, 0.1521, 0.7121], ["Y", 0.0892, 0.8228, 0.848], ["Y", 0.9119, 0.6472, 0.9055], ["Al", 0.2283, 0.7732, 0.7569], ["O", 0.6793, 0.5437, 0.7002], ["Y", 0.3286, 0.1901, 0.5404], ["O", 0.9862, 0.5098, 0.4746], ["O", 0.9437, 0.4317, 0.8738], ["O", 0.6515, 0.9327, 0.5456], ["O", 0.7177, 0.7703, 0.6459], ["O", 0.9643, 0.6576, 0.8292], ["O", 0.4431, 0.7639, 0.5486], ["O", 0.4492, 0.7855, 0.9626], ["O", 0.9105, 0.1533, 0.5324], ["O", 0.1234, 0.6612, 0.8946], ["Al", 0.241, 0.0959, 0.908], ["O", 0.7294, 0.6105, 0.5393], ["O", 0.1798, 0.2942, 0.5742], ["Y", 0.9109, 0.6561, 0.5169], ["O", 0.0905, 0.8365, 0.78], ["O", 0.1352, 0.4293, 0.8252], ["O", 0.1606, 0.0824, 0.5375], ["O", 0.001, 0.9531, 0.4719], ["O", 0.5106, 0.7097, 0.7218], ["Al", 0.7293, 0.5141, 0.5817], ["O", 0.2596, 0.294, 0.479], ["Y", 0.8676, 0.306, 0.7439], ["O", 0.9377, 0.2372, 0.9584], ["Y", 0.2926, 0.736, 0.9262], ["O", 0.4558, 0.8697, 0.635], ["O", 0.8025, 0.7877, 0.4727], ["O", 0.9192, 0.6344, 0.6897], ["Y", 0.1828, 0.4795, 0.5056], ["O", 0.4055, 0.3533, 0.6615], ["O", 0.8627, 0.8578, 0.7164], ["Al", 0.8146, 0.2425, 0.5639], ["O", 0.299, 0.8373, 0.8627], ["O", 0.4712, 0.2065, 0.5912], ["O", 0.6135, 0.1363, 0.9905], ["O", 0.244, 0.821, 0.7025], ["O", 0.7458, 0.0012, 0.9514], ["O", 0.2038, 0.2558, 0.8995], ["Y", 0.2418, 0.4586, 0.8877], ["O", 0.9463, 0.2952, 0.5955], ["Al", 0.7415, 0.88, 0.7506], ["Y", 0.7521, 0.1183, 0.8233], ["Y", 0.9284, 0.9935, 0.9229], ["O", 0.3374, 0.9022, 0.7718], ["O", 0.4384, 0.1309, 0.7127], ["O", 0.6651, 0.1413, 0.4452], ["Y", 0.5686, 0.1333, 0.9143], ["O", 0.7363, 0.144, 0.5982], ["O", 0.7115, 0.3631, 0.5648], ["O", 0.1865, 0.6657, 0.4754], ["O", 0.1315, 0.6509, 0.9896], ["O", 0.1342, 0.1211, 0.4397], ["Y", 0.1149, 0.1165, 0.7537], ["O", 0.0364, 0.5326, 0.5541], ["O", 0.929, 0.4754, 0.7739], ["Y", 0.717, 0.8009, 0.8425], ["O", 0.9598, 0.8, 0.9602], ["O", 0.844, 0.3579, 0.6788], ["O", 0.628, 0.6373, 0.4455], ["Y", 0.2377, 0.4683, 0.7669], ["O", 0.3322, 0.6535, 0.6276], ["O", 0.3844, 0.105, 0.8791], ["O", 0.8515, 0.5244, 0.6172], ["O", 0.7265, 0.7214, 0.771], ["O", 0.2233, 0.1665, 0.8138], ["Al", 0.056, 0.1742, 0.5675], ["Y", 0.9502, 0.6893, 0.7575], ["Al", 0.9864, 0.4978, 0.8248], ["O", 0.295, 0.6569, 0.7943], ["Y", 0.8329, 0.9672, 0.5131], ["Al", 0.6012, 0.1281, 0.7203], ["O", 0.341, 0.4871, 0.549]]}, "structure_after_r2scan": {"lattice_angstrom": [[10.88, 0.0, 0.0], [0.0, 10.88, 0.0], [0.0, 0.0, 31.883]], "sites_fractional": [["Si", 0.0327, 0.0031, 0.4263], ["Si", 0.2242, 0.2279, 0.43], ["Si", 0.9466, 0.4541, 0.4259], ["Si", 0.2688, 0.7341, 0.4384], ["Si", 0.547, 0.0516, 0.4266], ["Si", 0.7535, 0.246, 0.414], ["Si", 0.5238, 0.5229, 0.4271], ["Si", 0.736, 0.7264, 0.4273], ["Si", 0.1172, 0.3704, 0.3872], ["Si", 0.3804, 0.1351, 0.3872], ["Si", 0.1416, 0.858, 0.3882], ["Si", 0.3783, 0.6232, 0.3862], ["Si", 0.6208, 0.3796, 0.3812], ["Si", 0.8878, 0.1109, 0.3822], ["Si", 0.6325, 0.8835, 0.3871], ["Si", 0.8699, 0.6164, 0.3837], ["Si", 0.0019, 0.2478, 0.3406], ["Si", 0.2553, 0.998, 0.344], ["Si", 0.0023, 0.7476, 0.3434], ["Si", 0.2467, 0.4993, 0.3439], ["Si", 0.4965, 0.2523, 0.3404], ["Si", 0.7536, 0.9971, 0.3404], ["Si", 0.5015, 0.755, 0.3433], ["Si", 0.7476, 0.5003, 0.3391], ["Si", 0.125, 0.125, 0.2986], ["Si", 0.375, 0.375, 0.2986], ["Si", 0.125, 0.625, 0.2986], ["Si", 0.375, 0.875, 0.2986], ["Si", 0.625, 0.125, 0.2986], ["Si", 0.875, 0.375, 0.2986], ["Si", 0.625, 0.625, 0.2986], ["Si", 0.875, 0.875, 0.2986], ["Si", 0.0, 0.0, 0.2559], ["Si", 0.25, 0.25, 0.2559], ["Si", 0.0, 0.5, 0.2559], ["Si", 0.25, 0.75, 0.2559], ["Si", 0.5, 0.0, 0.2559], ["Si", 0.75, 0.25, 0.2559], ["Si", 0.5, 0.5, 0.2559], ["Si", 0.75, 0.75, 0.2559], ["Si", 0.125, 0.375, 0.2133], ["Si", 0.375, 0.125, 0.2133], ["Si", 0.125, 0.875, 0.2133], ["Si", 0.375, 0.625, 0.2133], ["Si", 0.625, 0.375, 0.2133], ["Si", 0.875, 0.125, 0.2133], ["Si", 0.625, 0.875, 0.2133], ["Si", 0.875, 0.625, 0.2133], ["Si", 0.0, 0.25, 0.1706], ["Si", 0.25, 0.0, 0.1706], ["Si", 0.0, 0.75, 0.1706], ["Si", 0.25, 0.5, 0.1706], ["Si", 0.5, 0.25, 0.1706], ["Si", 0.75, 0.0, 0.1706], ["Si", 0.5, 0.75, 0.1706], ["Si", 0.75, 0.5, 0.1706], ["Si", 0.125, 0.125, 0.128], ["Si", 0.375, 0.375, 0.128], ["Si", 0.125, 0.625, 0.128], ["Si", 0.375, 0.875, 0.128], ["Si", 0.625, 0.125, 0.128], ["Si", 0.875, 0.375, 0.128], ["Si", 0.625, 0.625, 0.128], ["Si", 0.875, 0.875, 0.128], ["Si", 0.9973, 0.0002, 0.0855], ["Si", 0.2464, 0.2549, 0.0841], ["Si", 0.9989, 0.4984, 0.0844], ["Si", 0.2516, 0.7507, 0.0852], ["Si", 0.4965, 0.0001, 0.0853], ["Si", 0.7474, 0.2531, 0.0835], ["Si", 0.5006, 0.4979, 0.0849], ["Si", 0.7491, 0.7544, 0.0849], ["Si", 0.1206, 0.3765, 0.0381], ["Si", 0.3711, 0.1261, 0.0429], ["Si", 0.1256, 0.8782, 0.0432], ["Si", 0.3762, 0.6227, 0.043], ["Si", 0.624, 0.3803, 0.0383], ["Si", 0.8702, 0.1204, 0.0418], ["Si", 0.6182, 0.875, 0.0416], ["Si", 0.8755, 0.6281, 0.0431], ["Si", 0.0141, 0.2219, 0.9995], ["Si", 0.2294, 0.0201, 1.0], ["Si", 0.0166, 0.7387, 0.0018], ["Si", 0.229, 0.5291, 0.9987], ["Si", 0.5034, 0.2369, 0.9992], ["Si", 0.7146, 0.0231, 0.9995], ["Si", 0.5172, 0.7274, 0.9994], ["Si", 0.7347, 0.5315, 0.9981], ["O", 0.7057, 0.605, 0.874], ["Al", 0.8468, 0.7458, 0.6667], ["O", 0.665, 0.1579, 0.6777], ["Al", 0.5145, 0.3026, 0.7821], ["O", 0.1206, 0.1192, 0.9861], ["O", 0.185, 0.8128, 0.5875], ["O", 0.5626, 0.4797, 0.6066], ["Al", 0.3334, 0.752, 0.5997], ["Y", 0.2691, 0.4029, 0.6113], ["Al", 0.3449, 0.2418, 0.7072], ["O", 0.4059, 0.3466, 0.7448], ["Y", 0.8051, 0.3156, 0.9169], ["O", 0.9343, 0.1716, 0.7967], ["Y", 0.4126, 0.871, 0.709], ["O", 0.0006, 0.0233, 0.6082], ["Y", 0.5577, 0.4779, 0.8605], ["Al", 0.0309, 0.866, 0.5973], ["Y", 0.0368, 0.2035, 0.8547], ["Y", 0.866, 0.1344, 0.6537], ["O", 0.6492, 0.2071, 0.7632], ["O", 0.9626, 0.8155, 0.5476], ["Y", 0.4207, 0.9584, 0.8237], ["O", 0.4495, 0.2515, 0.9524], ["O", 0.505, 0.7683, 0.8256], ["Al", 0.3255, 0.2098, 0.8424], ["Al", 0.61, 0.5814, 0.7477], ["Y", 0.5639, 0.2599, 0.6258], ["O", 0.0924, 0.4578, 0.636], ["O", 0.0923, 0.0135, 0.8884], ["O", 0.2781, 0.5082, 0.951], ["Y", 0.5438, 0.9672, 0.5884], ["O", 0.4946, 0.0111, 0.4715], ["O", 0.6035, 0.9452, 0.7336], ["O", 0.366, 0.9578, 0.541], ["Al", 0.3657, 0.6976, 0.8358], ["O", 0.6286, 0.2874, 0.8824], ["O", 0.3644, 0.3707, 0.8371], ["O", 0.9829, 0.7754, 0.6389], ["O", 0.27, 0.978, 0.9521], ["O", 0.7781, 0.9221, 0.7962], ["O", 0.4643, 0.4831, 0.4714], ["Y", 0.491, 0.5503, 0.5338], ["Y", 0.5402, 0.6356, 0.6537], ["Al", 0.8128, 0.4824, 0.6726], ["O", 0.5811, 0.4603, 0.7899], ["O", 0.1939, 0.2421, 0.7279], ["Y", 0.1764, 0.8657, 0.5179], ["Al", 0.9798, 0.4157, 0.5995], ["O", 0.3593, 0.8141, 0.4697], ["Y", 0.1248, 0.6415, 0.6667], ["O", 0.1292, 0.5896, 0.7362], ["O", 0.8847, 0.8219, 0.8779], ["O", 0.8026, 0.4928, 0.9538], ["O", 0.628, 0.6316, 0.9852], ["O", 0.6104, 0.9858, 0.8598], ["Al", 0.4672, 0.8859, 0.5057], ["O", 0.8528, 0.1336, 0.881], ["O", 0.3854, 0.5921, 0.8779], ["O", 0.46, 0.1687, 0.8103], ["O", 0.8453, 0.3449, 0.4386], ["O", 0.9414, 0.118, 0.7148], ["Y", 0.0755, 0.7946, 0.8463], ["Y", 0.8957, 0.6253, 0.9035], ["Al", 0.213, 0.7433, 0.7563], ["O", 0.6725, 0.5109, 0.7003], ["Y", 0.3081, 0.1564, 0.5364], ["O", 0.984, 0.508, 0.4715], ["O", 0.9176, 0.4101, 0.8732], ["O", 0.6208, 0.8982, 0.5301], ["O", 0.7058, 0.7332, 0.6425], ["O", 0.9507, 0.6324, 0.8285], ["O", 0.4211, 0.726, 0.5532], ["O", 0.4478, 0.7747, 0.958], ["O", 0.8914, 0.1175, 0.5326], ["O", 0.1132, 0.6361, 0.8927], ["Al", 0.2298, 0.0782, 0.9093], ["O", 0.71, 0.5651, 0.539], ["O", 0.1644, 0.2519, 0.5746], ["Y", 0.8911, 0.6235, 0.5197], ["O", 0.0742, 0.8079, 0.7784], ["O", 0.1117, 0.4049, 0.8255], ["O", 0.1387, 0.0471, 0.5358], ["O", 0.9945, 0.9367, 0.4699], ["O", 0.5012, 0.678, 0.7204], ["Al", 0.7083, 0.4688, 0.5819], ["O", 0.2521, 0.2815, 0.4772], ["Y", 0.8434, 0.2791, 0.7438], ["O", 0.9511, 0.247, 0.9546], ["Y", 0.2824, 0.7227, 0.927], ["O", 0.4413, 0.8325, 0.6342], ["O", 0.8017, 0.7591, 0.4723], ["O", 0.9084, 0.6034, 0.6885], ["Y", 0.172, 0.4636, 0.5028], ["O", 0.3828, 0.3077, 0.6581], ["O", 0.8471, 0.8255, 0.7144], ["Al", 0.7938, 0.1953, 0.5663], ["O", 0.2819, 0.8176, 0.862], ["O", 0.4547, 0.1525, 0.5858], ["O", 0.618, 0.1375, 0.9868], ["O", 0.234, 0.7811, 0.7017], ["O", 0.7373, 0.9845, 0.9508], ["O", 0.2107, 0.2406, 0.8925], ["Y", 0.2288, 0.4522, 0.8852], ["O", 0.9279, 0.2564, 0.5952], ["Al", 0.7286, 0.8536, 0.7492], ["Y", 0.7422, 0.0981, 0.8238], ["Y", 0.9167, 0.9675, 0.9219], ["O", 0.3195, 0.8777, 0.7703], ["O", 0.4271, 0.0995, 0.7112], ["O", 0.66, 0.1505, 0.4398], ["Y", 0.5534, 0.1148, 0.9126], ["O", 0.7149, 0.0908, 0.5994], ["O", 0.6917, 0.3159, 0.5671], ["O", 0.1897, 0.6586, 0.4747], ["O", 0.135, 0.649, 0.9874], ["O", 0.1316, 0.1119, 0.4384], ["Y", 0.0956, 0.0896, 0.7559], ["O", 0.0202, 0.4921, 0.5524], ["O", 0.8998, 0.4504, 0.7742], ["Y", 0.6979, 0.7864, 0.8418], ["O", 0.9575, 0.7853, 0.9576], ["O", 0.8561, 0.3309, 0.6793], ["O", 0.6214, 0.6342, 0.4398], ["Y", 0.2332, 0.4388, 0.7707], ["O", 0.3129, 0.612, 0.6292], ["O", 0.3705, 0.0808, 0.8799], ["O", 0.8334, 0.4873, 0.6159], ["O", 0.7128, 0.696, 0.7703], ["O", 0.1991, 0.1405, 0.8146], ["Al", 0.0385, 0.1375, 0.5676], ["Y", 0.9337, 0.6591, 0.757], ["Al", 0.9628, 0.4717, 0.8242], ["O", 0.2799, 0.6338, 0.7953], ["Y", 0.8288, 0.9333, 0.5112], ["Al", 0.5882, 0.1033, 0.7213], ["O", 0.3249, 0.4483, 0.5478]]}, "definitions": "The barrier for holes is the channel's valence edge less the insulator's, and that for electrons is the insulator's conduction edge less the channel's. By our own rule, the glass's valence edge passes over one filled level for every 20 anions, which in oxides usually puts it 0.2 to 0.7 eV under the highest, and with nitrogen can put it further. Its conduction edge passes over up to as many empty levels that are spread over fewer than ten atoms.", "run_times": ["r²SCAN and HSE06 on the channel's crystal in our DFT code (8 atoms): 26 s on 16 vCPUs (Intel Xeon).", "melt, quench and vibrations of the glass with PET-MAD, 6 runs (105 atoms): 1,989 to 2,184 s each on 4 vCPUs (AMD EPYC).", "r²SCAN relaxation of the glass in our DFT code, 6 runs (105 atoms): 94 to 702 s each on 16 vCPUs (AMD EPYC, Intel Xeon).", "levels of the glass in our DFT code, once with HSE06 and twice with dielectric-dependent PBE0, 6 runs (105 atoms): 182 to 399 s each on 16 vCPUs (AMD EPYC, Intel Xeon).", "melt and quench of the insulator on the channel with PET-MAD, 10 runs (224 atoms): 549 to 5,176 s each on 16 vCPUs (AMD EPYC, Intel Xeon).", "r²SCAN relaxation of the stack in our DFT code, 10 runs (224 atoms): 84 to 418 s each on 16 vCPUs (AMD EPYC, Intel Xeon)."]}